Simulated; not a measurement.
{"formula": "NaTb(SO4)2·H2O", "space_group": "P3_121", "property": "band gap under pressure", "method": {"name": "r²SCAN, from cells of slightly less and more volume with the shape and atoms relaxed, at 0 K", "program": "our DFT code", "known_error": "In our tests of r²SCAN on nine mostly stiff crystals without moments, the gap's dE/d ln V was on average 1.0 eV from the measured one and its dE/dP 7 meV per GPa, though a soft crystal's error per GPa can be many times that; none of those tests used our PAW files with 4f in the core."}, "notes": ["With 4f held in the core, the band edges are those of the other electrons, and the real crystal may have a 4f level between them.", "The remaining notes are on the crystal's structure and ground state.", "Tb is calculated as trivalent, with its 4f electrons held in the core, so their moment and levels are left out. Its PAW file is pslibrary's, regenerated with an added f projector that was set by agreement with VASP.", "Tb's filled 4f level can really lie above the anions' bands, and narrow the gap greatly.", "The gap in r²SCAN is usually too narrow, unless a real 4f level lies inside it."], "caution": "Some of these results are doubtful; see the notes after them.", "values": {"gap_slope_with_pressure_meV_per_GPa": 77.3, "gap_slope_with_log_volume_eV": -4.91, "least_direct_gap_slope_with_log_volume_eV": -4.91, "hydrostatic_bulk_modulus_GPa": 63.5}, "structure": {"cell": {"a": 6.848, "c": 12.687}, "sites": [["Na", "3a", 0.4733, 0, "1/3"], ["Tb", "3b", 0.4369, 0, "5/6"], ["H", "6c", 0.0425, 0.9506, 0.5432], ["S", "6c", 0.014, 0.4567, 0.4074], ["O", "3b", 0.0878, 0, "5/6"], ["O", "6c", 0.126, 0.3846, 0.9947], ["O", "6c", 0.1274, 0.6209, 0.8503], ["O", "6c", 0.1332, 0.6485, 0.3339], ["O", "6c", 0.1725, 0.414, 0.4682]], "relaxed_in": "r²SCAN", "starting_structure": "a calculated one from the Materials Project"}, "ground_state": {"method": "r²SCAN", "program": "our DFT code", "energy_above_hull_meV_per_atom": 0, "band_gap_eV": 6.68, "magnetic_order_without_4f_moments": "none"}, "notes_on_the_results": {"notes": ["With 2% less and more volume (steps of 0.02 in ln V), and the shape and atoms relaxed, the pressure changes by +1.34 and −1.20 GPa, which is a bulk modulus of 63.5 GPa. Each 1% of volume changes a by 0.34% and c by 0.32%.", "The r²SCAN gap changes by +96 meV when squeezed and by −100 meV when stretched, so dE/d ln V is −4.91 eV and dE/dP is 77.3 meV per GPa.", "The gap stays direct, so the least direct gap has nearly the same slope.", "Its elastic constants didn't settle whether the structure is mechanically stable, and these results are for it with its symmetry kept."]}, "run_times": {"this_property": ["Our DFT code, r²SCAN relaxation in a fixed cell, 5 runs (45 atoms, 108 k-points): from 37 s (2 steps) to 78 s (6 steps) on 16 vCPUs (AMD EPYC), summing to 4.5 min.", "Our DFT code, r²SCAN single point with band energies, 3 runs (45 atoms, 36 k-points, bands at 43 k-points): 25 to 31 s each on 16 vCPUs (AMD EPYC), summing to 81 s.", "Together these used 93 vCPU-minutes."]}}